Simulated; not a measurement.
{"formula": "Ag2Mn3S6", "space_group": "C2/m", "property": "orbital make-up of the electronic states", "method": {"name": "r²SCAN, with Löwdin's projections of the states", "program": "our DFT code", "known_error": "In our tests on 61 crystals, our DFT code and VASP agreed within 0.05 eV on a centre and 1 point on a share nine times in ten, but another choice of orbitals often changes a share by 10 to 60% of itself, and typically moves a centre by 0.1 eV, or by 0.3 for an early metal's d and 0.7 for a metal's p."}, "notes": ["Our DFT code projects the states on free atoms' orbitals, made orthogonal by Löwdin's method, and our own script averages over energy, so counts and shares are approximate.", "A shell's centre is the mean energy of the middle 80% of its filled states, over all its element's atoms, and its marks are the means around their 10% and 90% points. Its count includes its share of the bonds, so a formally empty shell has one too.", "Energies are from the Fermi level, and states are counted down to −12 eV, or −17 for S 3p. A shell may have gaps between its marks, so its centre is a mean and needn't be a level. Weight in a distant band can pull a mark far out, and the centre too.", "Densities of states are of both spins, and are converged to about 5%, except beside narrow peaks and in dips. Those at the Fermi level are averaged over about 0.1 eV, so beside a steep edge they take in its tail.", "The rest of the states lies in shells that aren't named, such as most elements' outer s, or in no orbital, as between the atoms. Most metals' empty p shells aren't projected on, so their neighbours' counts and shares take in part of that weight.", "The remaining notes are on the crystal's structure and ground state.", "Without a U, r²SCAN can turn an insulating sulfide or selenide with moments into a metal, as r²SCAN did GaV₄S₈ in our tests, though most such metals had no gap in HSE06 either.", "r²SCAN can give a metal moments that are too large, or that the real one lacks, and can choose the wrong order."], "values": {"filled_shells": {"Ag 4d": {"electrons_per_atom": 9.8, "centre_eV": -3.83, "lower_mark_eV": -5.2, "upper_mark_eV": -2.2}, "Mn 3d": {"electrons_per_atom": 5.2, "centre_eV": -3.64, "lower_mark_eV": -5.3, "upper_mark_eV": -1.8}, "S 3p": {"electrons_per_atom": 4.8, "centre_eV": -3.56, "lower_mark_eV": -5.8, "upper_mark_eV": -1.2}}, "states_at_the_fermi_level_per_eV_per_atom": 0.15, "mean_states_per_eV_per_atom_in_ranges_from_the_fermi_level": {"−1.5 to 0 eV": 0.38, "−0.3 to 0 eV": 0.23, "0 to 0.3 eV": 0.17, "0 to 1.5 eV": 0.42}, "shares_at_the_fermi_level_percent": {"S 3p": 57, "Mn 3d": 30, "Ag 4d": 5, "the rest": 8}, "states_at_the_fermi_level_per_eV_per_atom_of_its_element": {"Ag 4d": 0.039, "Mn 3d": 0.17, "S 3p": 0.16}}, "structure": {"cell": {"a": 6.22, "b": 10.388, "c": 6.614, "beta": 104.54}, "sites": [["Ag", "4g", 0, 0.1653, 0], ["Mn", "2c", 0, 0, 0.5], ["Mn", "4h", 0, 0.3322, 0.5], ["S", "4i", 0.2775, 0, 0.3038], ["S", "8j", 0.2048, 0.1673, 0.7162]], "relaxed_in": "r²SCAN", "starting_structure": "a calculated one from the Alexandria database"}, "ground_state": {"method": "r²SCAN", "program": "our DFT code", "energy_above_hull_meV_per_atom": 14, "magnetic_order": "ferromagnetic"}, "notes_on_the_results": {"notes": ["Within 1.5 eV of the Fermi level the density of states, per eV and atom and averaged over about 0.1 eV, is highest (0.66) at +1.25 eV. Within 1.5 eV of the Fermi level it is lowest (0.15) at +0.05 eV."]}, "run_times": {"this_property": ["Our DFT code, r²SCAN single point with density of states (11 atoms, 294 k-points, 1,690-point k-mesh for the density of states, spin-polarised): 83 s on 16 vCPUs (AMD EPYC)."]}}